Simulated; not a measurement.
{"formula": "Sc6PtZn3", "space_group": "P2_1/m", "property": "electric field gradients and quadrupole couplings", "method": {"name": "r²SCAN", "program": "dft", "known_error": "These runs use the DFT code's usual PAW data, as the ground state did."}, "notes": ["The gradients are for atoms at rest. Vzz is the tensor's principal value of largest size. A coupling is the size of eQVzz/h, for the isotope's tabulated quadrupole moment Q (Stone, IAEA, INDC(NDS)-0833, 2021). A site's number counts its element's sites in the structure's order.", "Spin–orbit coupling is left out, which can move the gradients at and beside Pt. In our tests it moved some heavy elements' by next to nothing, and Bi's in Bi₂Se₃ by over half.", "We haven't compared a gradient at Pt with measurement, so the known error doesn't cover it.", "The gradients are those of the magnetic state, whose order, uneven filling of the orbitals or slight distortion can give a site a gradient or an asymmetry that the structure's symmetry forbids. Where it makes a site's atoms differ, the largest is given. An NQR line leaves out the hyperfine field of that order, which would split it."], "caution": "Some of these results are doubtful; see the notes after them.", "values": {"sites": {"Sc1": {"Vzz_1e21_V_per_m2": -0.89, "asymmetry": 0.45, "isotope": "45Sc", "quadrupole_coupling_size_MHz": 4.74, "highest_NQR_line_MHz": 0.996}, "Sc2": {"Vzz_1e21_V_per_m2": 1.38, "asymmetry": 0.71, "isotope": "45Sc", "quadrupole_coupling_size_MHz": 7.36, "highest_NQR_line_MHz": 1.49}, "Sc3": {"Vzz_1e21_V_per_m2": -1.73, "asymmetry": 0.62, "isotope": "45Sc", "quadrupole_coupling_size_MHz": 9.2, "highest_NQR_line_MHz": 1.89}, "Sc4": {"Vzz_1e21_V_per_m2": -2.44, "asymmetry": 0.01, "isotope": "45Sc", "quadrupole_coupling_size_MHz": 13.0, "highest_NQR_line_MHz": 2.79}, "Sc5": {"Vzz_1e21_V_per_m2": 0.59, "asymmetry": 0.52, "isotope": "45Sc", "quadrupole_coupling_size_MHz": 3.16, "highest_NQR_line_MHz": 0.658}, "Sc6": {"Vzz_1e21_V_per_m2": -2.14, "asymmetry": 0.24, "isotope": "45Sc", "quadrupole_coupling_size_MHz": 11.4, "highest_NQR_line_MHz": 2.43}, "Pt": {"Vzz_1e21_V_per_m2": 9.19, "asymmetry": 0.07, "Vzz_axis": "at 37° to its shortest bond (to Sc)"}, "Zn1": {"Vzz_1e21_V_per_m2": 3.81, "asymmetry": 0.69, "isotope": "67Zn", "quadrupole_coupling_size_MHz": 11.2, "highest_NQR_line_MHz": 3.13}, "Zn2": {"Vzz_1e21_V_per_m2": -3.23, "asymmetry": 0.27, "isotope": "67Zn", "quadrupole_coupling_size_MHz": 9.54, "highest_NQR_line_MHz": 2.82}, "Zn3": {"Vzz_1e21_V_per_m2": -1.44, "asymmetry": 0.86, "isotope": "67Zn", "quadrupole_coupling_size_MHz": 4.26, "highest_NQR_line_MHz": 1.15}}}, "structure": {"cell": {"a": 8.303, "b": 4.735, "c": 10.372, "beta": 107.96}, "sites": [["Sc", "2e", 0.0331, 0.25, 0.4101], ["Sc", "2e", 0.256, 0.25, -0.0003], ["Sc", "2e", 0.3715, 0.25, 0.3399], ["Sc", "2e", 0.387, 0.25, 0.6295], ["Sc", "2e", 0.6606, 0.25, 0.1817], ["Sc", "2e", 0.8401, 0.25, 0.8313], ["Pt", "2e", 0.5475, 0.25, 0.9004], ["Zn", "2e", 0.0994, 0.25, 0.7157], ["Zn", "2e", 0.7274, 0.25, 0.5272], ["Zn", "2e", 0.9812, 0.25, 0.1267]], "relaxed_in": "r²SCAN", "starting_structure": "a calculated one from the Alexandria database"}, "ground_state": {"method": "r²SCAN", "program": "dft", "energy_above_hull_meV_per_atom": 75, "magnetic_order": "ferromagnetic", "kind_of_order_is_decided_in_this_method": false}, "notes_on_the_results": {"notes": ["By Löwdin's projections in the DFT code, Pt's d orbitals hold 8.98 electrons, and dxy + dx²−y² − (dxz + dyz)/2 − dz² is +0.01, with z along the axis of Vzz. These counts move charge from anions to cations, so they compare only between sites with like neighbours, and to about 0.03 electron. A positive imbalance makes Vzz more positive, but uneven p orbitals, which aren't counted, often outweigh it.", "The gradient at Pt is what is left of large parts that cancel.", "At Sc1, Sc2, Sc3, Sc4, Sc5, Sc6, Zn1, Zn2 and Zn3, a coarser mesh of k-points may change the gradient by up to a quarter, or by 0.04 × 10²¹ V/m² where it is small.", "Where the asymmetry is near 1, Vzz's sign and axis say little.", "The remaining notes are on the crystal's structure and ground state.", "The magnetic order is undecided, since the lowest states are too close to rank with confidence. DFT often gives a metal weak moments that the real one lacks, so this one's may not be real."]}, "run_times": {"this_property": ["r²SCAN single point with electric field gradients (20 atoms, 480 k-points, spin-polarised): 11 min on 16 vCPUs (Intel Xeon).", "r²SCAN single point with electric field gradients on a coarser k-mesh as a check (20 atoms, 240 k-points, spin-polarised): 3.9 min on 16 vCPUs (Intel Xeon).", "r²SCAN single point (20 atoms, 240 k-points, spin-polarised): 2.5 min on 16 vCPUs (Intel Xeon).", "Together these used 4.6 vCPU-hours."]}}